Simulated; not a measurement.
{"formula": "CuRh2S4", "space_group": "Fd-3m", "property": "sound speeds, the Debye temperature, and rough estimates of the thermal conductivity", "method": {"name": "Christoffel's equation for sound, starting from the crystal as relaxed in PBEsol", "program": "dft", "run_in": "PBEsol", "by_quantity": ["Debye temperature, longitudinal speed of sound, transverse speed of sound: PBEsol, from the elastic constants"], "in_general": "The elastic constants, from strained cells in the ground state's own method, give the speeds and the Debye temperature. Cahill's model gives the conductivity of a glass, and Slack's formula a rough one for the crystal, with no scattering calculated and the anharmonicity guessed from Poisson's ratio. In our test on 51 measured crystals, with r²SCAN's elastic constants, Slack's was typically off by a factor of 2.6, either way. The ground state's own program gives the stresses. Our own scripts fit the elastic constants to them, and apply the published formulas."}, "structure": {"origin_choice": 2, "cell": {"a": 9.718}, "sites": [["Cu", "8a", 0.125, 0.125, 0.125], ["Rh", "16d", 0.5, 0.5, 0.5], ["S", "32e", 0.2589, 0.2589, 0.2589]], "relaxed_in": "PBEsol", "starting_structure": "a measured one from the Crystallography Open Database"}, "values": {"longitudinal_sound_speed_of_a_polycrystal_in_km/s": 5.5, "shear_sound_speed_of_a_polycrystal_in_km/s": 2.47, "Debye_mean_of_the_sound_speeds_in_km/s": 2.78, "highest_sound_speed_in_any_direction_in_km/s": 5.7, "lowest_sound_speed_in_any_direction_in_km/s": 2.27, "acoustic_impedance_of_a_polycrystal_in_MRayl": 31.6, "Debye_temperature_from_the_elastic_constants_in_K": 326, "least_lattice_thermal_conductivity_at_300_K_by_Cahill's_model_in_W/(m_K)": 0.81, "lattice_thermal_conductivity_at_300_K_by_Slack's_formula_in_W/(m_K)": null}, "notes_on_the_results": {"notes": ["Sound, from the elastic constants by the DFT code's PBEsol: in a polycrystal 5.50 km/s lengthwise and 2.47 in shear, from a bulk modulus of 127 GPa, a shear modulus of 35.2 GPa and a density of 5.76 g/cm³. Its acoustic impedance is 31.6 MRayl.", "The three waves' speeds in km/s are 5.70, 2.27 and 2.27 along a. Over all directions they range from 2.27 to 5.70.", "Debye temperature: 326 K, from a mean speed of 2.78 km/s, which is over the single crystal's directions and weights the slowest waves most.", "Cahill's model gives 0.81 W/(m K) at 300 K for the conductivity that its lattice would have as a glass, which is roughly the least that it could have.", "In PBEsol it is a metal, whose electrons carry and scatter heat, so Slack's estimate is left out."]}, "run_times": {"this_calculation": ["PBEsol relaxation in a fixed cell for the elastic constants, 2 runs (14 atoms, 10×10×10 k-mesh): 59 s (6 steps) and 94 s (4 steps) on 16 vCPUs."]}}